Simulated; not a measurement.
{"formula": "CrSe3", "space_group": "P2_1/m", "property": "magnetocrystalline anisotropy and orbital moments", "method": {"name": "r²SCAN with spin–orbit coupling, in the projected form, by second variation", "program": "dft", "known_error": "Our tests hardly cover such a crystal, and so don't give its error. r²SCAN has no unique form for spins that can tilt. On 60 random magnets with small cells, in the DFT code but with older PAW data and coarser k-meshes, the spin–orbit part in its multicollinear form, which we trust less, differed from the projected form's by a median of 21%, and had the other sign for 6. In the projected form, second variation came within 10% of self-consistent runs for 56 of the 58 of those that had both."}, "notes": ["These values belong to the calculated collinear order, which may well not be the real one, and another order would have others.", "The anisotropy is for 0 K, and includes the dipolar energy. We haven't tested the orbital moments against measurements.", "An element's sites are numbered as they come in the structure.", "The remaining notes are on the crystal's structure and ground state.", "r²SCAN+rVV10 can choose the wrong magnetic order, or give one to a crystal that really has none."], "caution": "Some of these results are doubtful; see the notes after them.", "structure": {"cell": {"a": 6.919, "b": 3.477, "c": 7.61, "beta": 96.18}, "sites": [["Cr", "2e", 0.2029, 0.25, 0.1419], ["Se", "2e", 0.5377, 0.25, 0.7392], ["Se", "2e", 0.8369, 0.25, 0.0944], ["Se", "2e", 0.8294, 0.25, 0.6175]], "relaxed_in": "r²SCAN+rVV10", "starting_structure": "a calculated one from the Alexandria database"}, "values": {"anisotropy_constant_MJ_per_m3": 0.14, "anisotropy_energy_meV_per_magnetic_atom": 0.077, "easy_axis": "b", "hard_axis": "[1 0 −0.91]", "direction_is_clear_of_the_known_error": null, "orbital_moments_μB": {"spins along b": {"Cr": 0.003, "Se1": 0.006, "Se2": 0.012, "Se3": 0.006}, "spins along [1 0 0.91]": {"Cr": 0.006, "Se1": 0.007, "Se2": 0.011, "Se3": 0.007}}}, "ground_state": {"method": "r²SCAN+rVV10", "program": "dft", "energy_above_hull_meV_per_atom": 106, "magnetic_order": "antiferromagnetic", "kind_of_order_is_decided_in_this_method": false}, "notes_on_the_results": {"notes": ["In the calculated order, spins are parallel out to 6.20 Å, and opposed in all of the Cr–Cr pairs at 6.63 Å and in all at 6.69 Å. The real crystal's pattern can be another.", "These values may be far off, even in sign, since it is an insulator whose Cr has 2 of one spin's d orbitals, and none of the other's, over 80% full.", "Spin–orbit coupling is added to the collinear state by second variation. In r²SCAN the spin moments within atomic spheres are Cr ±2.51, Se1 ±0.16, Se2 ±0.20, Se3 ±0.10 μB.", "The easiest direction comes out as b. Spins along [1 0 0.91] cost 0.077 meV per magnetic atom more, and along [1 0 −0.91], the hardest, 0.703. The barrier between the first two is K = 0.136 MJ/m³, to within about 0.033 from the k-points and their smearing. In our tests on insulators semilocal functionals have missed by as much as this K, so which direction is easiest is in some doubt.", "In meV per magnetic atom, the energy along [1 0 0.91] less that along b is made of +0.052 from spin–orbit coupling in second variation and +0.025 from the dipolar fields between the atoms (without a sample's shape). Half the change in each element's spin–orbit energy is Cr −0.062, Se +0.101. That splits what two elements cause together equally between them, and would add up to the first part if second order were exact.", "Orbital moments are means over a site's atoms, projected on orthogonalised (Löwdin) atomic orbitals, in second variation, and positive where parallel to the atom's spin.", "The dipolar part is summed over the spin density of the run without spin–orbit coupling. It leaves out each atom's field on itself, taking an atom to be all the points that lie nearest to it.", "In its projected form, r²SCAN sees the spin density only along the direction that is being tested, so a tilt of the spins away from that direction has no exchange field.", "The finest k-mesh has 960 points, with a smearing of 0.1 eV. The directions are compared by their free energies at that smearing. Summing the second variation by tetrahedra, which have no smearing but converge more slowly with the k-mesh, would make the whole energy along [1 0 0.91] less that along b +0.093 meV per magnetic atom, in place of +0.077. The PAW data and the cutoff, of 528 eV, are the defaults of the DFT code.", "The remaining notes are on the crystal's structure and ground state.", "Another structure of this formula, one built by analogy with a form of CrTe₃, in space group P2_1/c, lies 102 meV per atom below the crystal.", "The magnetic order is undecided, since the lowest states are too close to rank with confidence.", "Calculated moments can open a gap as narrow as this crystal's in one that is really a metal, as r²SCAN's do in TaSe₂, though a real gap may also be wider."]}, "run_times": {"this_property": ["r²SCAN single point (16 atoms, 120 k-points, spin-polarised): 61 s on 8 vCPUs (Intel Xeon).", "NumPy and SciPy, dipolar sum over the spin density: 10 s on 8 vCPUs (Intel Xeon).", "r²SCAN single point with force-theorem magnetic anisotropy, continued from the converged state (16 atoms, 120 k-points, 960-point k-mesh for the non-self-consistent bands, spin-polarised): 12 min on 8 vCPUs (Intel Xeon).", "Together these used 1.8 vCPU-hours."]}}